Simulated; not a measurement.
{"formula": "Y6Bi5Sb", "space_group": "C2/m", "property": "relaxed structure and formation energy", "method": {"name": "r²SCAN+rVV10", "program": "our DFT code"}, "notes": ["A learned potential took the relaxation's first steps, and DFT finished it. No distortion of lower symmetry was looked for, except any that an order of spins or orbitals brings, so the crystal may be unstable against one.", "The values with spin–orbit coupling rest on a further run, with no atom moved. All the others leave it out. In our tests on six compounds, our DFT code and VASP differed by 0.01 eV per atom on average in the coupling's effect on the formation energy.", "The hull is built from a list of measured and predicted phases of these elements, in the same method. Most of those were relaxed by a learned potential and then loosely by DFT, which in a few left the potential's cell as it was.", "In our tests the cohesive energies of 22 transition metals missed by 0.4 eV per atom on average, and a compound carries its elements' errors in proportion.", "Without spin–orbit coupling, which lowers free atoms of Tl, Pb, Bi and Po, the cohesive energy is too high.", "The states at the Fermi level are averaged over about 0.1 eV.", "A label such as Y1 counts that element's sites, in the structure's order.", "The formation energy is relative to hcp Y (ferromagnetic in r²SCAN+rVV10, unlike the real metal; the moments lower that metal by about 40 meV per Y atom), rhombohedral Bi and rhombohedral Sb.", "Our list of phases has no other structure of this formula, so none was compared."], "values": {"formation_energy_eV_per_atom": -1.184, "energy_above_hull_meV_per_atom": 0, "cohesive_energy_eV_per_atom": 4.65, "band_gap_eV": 0.0, "states_at_fermi_level_per_eV_per_atom": 0.12, "unenhanced_sommerfeld_coefficient_mJ_per_K2_per_mol_of_atoms": 0.28, "density_g_per_cm3": 7.62, "volume_Å3_per_atom": 30.88, "magnetic_order": "none", "formation_energy_with_spin_orbit_eV_per_atom": -1.169, "band_gap_with_spin_orbit_eV": 0.0, "states_at_fermi_level_with_spin_orbit_per_eV_per_atom": 0.15, "dimensions_of_bonding": 3, "is_polar": false, "nearest_neighbours_Å": {"Y–Sb": 3.11, "Y–Bi": 3.14}, "neighbours": {"Y1": "1 Sb at 3.11 Å and 5 Bi (4 at 3.14 and 1 at 3.16 Å)", "Y2": "1 Sb at 3.11 Å and 5 Bi (4 at 3.14 and 1 at 3.16 Å)", "Bi1": "6 Y (4 at 3.14 and 2 at 3.16 Å) [octahedron]", "Bi2": "6 Y (4 at 3.14 and 2 at 3.16 Å) [octahedron]", "Bi3": "6 Y at 3.14 Å [octahedron]", "Sb": "6 Y at 3.11 Å [octahedron]"}, "lowest_mixture_of_other_formulas": [{"formula": "YBi", "space_group": "Fm-3m", "share_of_atoms": 0.792, "formation_energy_eV_per_atom": -1.141, "structure_is_from": "the Materials Project"}, {"formula": "Y5BiSb4", "space_group": "R-3m", "share_of_atoms": 0.208, "formation_energy_eV_per_atom": -1.352, "structure_is_by_analogy": true}], "energy_above_that_mixture_meV_per_atom": 0}, "structure": {"cell": {"a": 7.683, "b": 13.305, "c": 7.687, "beta": 109.45}, "sites": [["Y", "4i", 0.253, 0, 0.7489], ["Y", "8j", 0.2476, 0.335, 0.7479], ["Bi", "2a", 0, 0, 0], ["Bi", "4g", 0, 0.3322, 0], ["Bi", "4h", 0, 0.1665, 0.5], ["Sb", "2d", 0, 0.5, 0.5]], "relaxed_in": "r²SCAN+rVV10", "before_relaxation": {"source": "a calculated one from the Alexandria database", "space_group": "C2/m", "cell": {"a": 7.738, "b": 13.407, "c": 7.73, "beta": 109.45}, "sites": [["Y", "4i", 0.2539, 0, 0.7488], ["Y", "8j", 0.247, 0.3354, 0.7474], ["Bi", "2a", 0, 0, 0], ["Bi", "4g", 0, 0.3317, 0], ["Bi", "4h", 0, 0.1664, 0.5], ["Sb", "2d", 0, 0.5, 0.5]]}}, "notes_on_the_results": {"notes": ["The relaxed crystal is itself among the listed phases, one from Alexandria.", "No lower state came from starting with parallel spins."], "on_the_method": {"known_error": "On compounds with a large volume per atom in our tests, it missed measured formation enthalpies by 0.06 eV per atom and volumes by 1.7% on average. Its competing phases and elements may have used any of our builds. Put on one zero, their energies agreed within 0.13 meV per atom in nine of ten, but about one magnetic run in fifty ended in another state."}}, "run_times": {"relaxation_and_ground_state": ["The learned potential PET-MAD, first guess at the structure, which DFT may not use (12 atoms): 13 s on 4 vCPUs (AMD EPYC).", "Our DFT code, r²SCAN+rVV10 single point (12 atoms, 3×3×3 k-mesh, spin-polarised): 17 s on 4 vCPUs (AMD EPYC).", "Our DFT code, r²SCAN+rVV10 single point, 4 runs (12 atoms): from 6 s (100 k-points, light settings) to 12 s (100 k-points, spin-polarised, light settings) on 16 vCPUs (AMD EPYC), summing to 39 s.", "Our DFT code, r²SCAN+rVV10 relaxation (12 atoms, 5×5×5 k-mesh, 4 steps): 14 s on 16 vCPUs (AMD EPYC).", "Our DFT code, r²SCAN+rVV10 single point with band energies (12 atoms, 5×5×5 k-mesh, bands at 189 k-points): 19 s on 16 vCPUs (AMD EPYC).", "Our DFT code, r²SCAN+rVV10 single point with density of states (12 atoms, 63 k-points, 504-point k-mesh for the density of states): 18 s on 16 vCPUs (AMD EPYC).", "Our DFT code, r²SCAN+rVV10+SOC single point with density of states (12 atoms, 63 k-points, 504-point k-mesh for the density of states): 61 s on 16 vCPUs (AMD EPYC).", "Together these used 42 vCPU-minutes."]}}